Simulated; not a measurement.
{"formula": "Sc4TiAl3", "space_group": "P4/mmm", "property": "magnetocrystalline anisotropy and orbital moments", "method": {"name": "r²SCAN with spin–orbit coupling, in the projected form, by second variation, summed by tetrahedra", "program": "dft", "known_error": "On 20 ferromagnetic metals in our tests, given their measured structures and orders, it had the measured easy direction for 16 and the anisotropy constant within a factor of two for 10, but another order can reverse its sign. r²SCAN has no unique form for spins that can tilt. On 60 random magnets with small cells, in the DFT code but with smearing, older PAW data and coarser k-meshes, the spin–orbit part in its multicollinear form, which we trust less, differed from the projected form's by a median of 21%, and had the other sign for 6. In the projected form, second variation came within 10% of self-consistent runs for 56 of the 58 of those that had both."}, "notes": ["These values belong to the calculated collinear order, which may well not be the real one, and another order would have others.", "The anisotropy is for 0 K, and includes the dipolar energy. We haven't tested the orbital moments against measurements.", "An element's sites are numbered as they come in the structure.", "The remaining notes are on the crystal's structure and ground state.", "r²SCAN can give a metal moments that are too large, or that the real one lacks, and can choose the wrong order."], "caution": "Some of these results are doubtful; see the notes after them.", "structure": {"cell": {"a": 4.816, "c": 6.843}, "sites": [["Sc", "4i", 0, 0.5, 0.2529], ["Ti", "1a", 0, 0, 0], ["Al", "1b", 0, 0, 0.5], ["Al", "1c", 0.5, 0.5, 0], ["Al", "1d", 0.5, 0.5, 0.5]], "relaxed_in": "r²SCAN", "starting_structure": "a calculated one from the Alexandria database"}, "values": {"anisotropy_constant_MJ_per_m3": -0.0001, "anisotropy_energy_meV_per_magnetic_atom": -0.0001, "easy_plane_at_right_angles_to": "c", "direction_is_clear_of_the_k_point_error": false, "spin_magnetisation_T": 0.26, "orbital_moments_μB": {"spins along c": {"Sc": -0.003, "Ti": -0.017}, "spins along a": {"Sc": -0.002, "Ti": -0.016}}}, "ground_state": {"method": "r²SCAN", "program": "dft", "energy_above_hull_meV_per_atom": 9, "magnetic_order": "ferromagnetic"}, "notes_on_the_results": {"notes": ["Spin–orbit coupling is added to the collinear state by second variation. In r²SCAN the spin moments within atomic spheres are Sc 0.22, Ti 1.76, Al1 −0.05, Al2 −0.08 μB.", "The spins come out lying in the plane at right angles to c. Along c they cost 0.0001 meV per magnetic atom more, so K = −0.0001 MJ/m³, to within about 0.0003 from the k-points and how they are summed. K is too near its error, so which direction is easier isn't settled.", "In meV per magnetic atom, the energy along a less that along c is made of +0.0076 from spin–orbit coupling in second variation with smearing, +0.0002 from removing the smearing and −0.0078 from the dipolar fields between the atoms (without a sample's shape). Half the change in each element's spin–orbit energy is Sc −0.0013, Ti +0.0094, Al −0.0005. That splits what two elements cause together equally between them, and would add up to the first part if second order were exact.", "Orbital moments are means over a site's atoms, projected on orthogonalised (Löwdin) atomic orbitals, in second variation, and positive where parallel to the atom's spin.", "The anisotropy field 2|K|/M would be 0.0005 T, but no field, magnetic hardness or energy product is given as a value, since K's sign isn't settled.", "The dipolar part is summed over the spin density of the run without spin–orbit coupling. It leaves out each atom's field on itself, taking an atom to be all the points that lie nearest to it. With touching spheres as the atoms, it would be −0.0086 meV per magnetic atom, in place of −0.0078.", "In its projected form, r²SCAN sees the spin density only along the direction that is being tested, so a tilt of the spins away from that direction has no exchange field.", "The finest k-mesh has 2,048 points. The directions' energies are summed on it by tetrahedra, which have no smearing but converge more slowly with the k-mesh. The density, the spin and orbital moments and the elements' shares have a Gaussian smearing of 0.1 eV. The PAW data and the cutoff, of 396 eV, are the defaults of the DFT code."]}, "run_times": {"this_property": ["r²SCAN single point (8 atoms, 256 k-points, spin-polarised): 13 s on 4 vCPUs (Intel Xeon).", "NumPy and SciPy, dipolar sum over the spin density: 4 s on 4 vCPUs (Intel Xeon).", "r²SCAN single point with force-theorem magnetic anisotropy, continued from the converged state (8 atoms, 256 k-points, 2,048-point k-mesh for the non-self-consistent bands, spin-polarised): 83 s on 4 vCPUs (Intel Xeon).", "Together these used 6.7 vCPU-minutes."]}}